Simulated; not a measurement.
{"formula": "SrLaAuS3", "space_group": "Cmcm", "property": "lattice thermal conductivity", "of": {"temperature_K": 300}, "method": {"name": "harmonic phonons by finite displacements in r²SCAN", "program": "Our DFT code for the forces and phonopy 4.13 for the interpolation, with our own scripts for the force constants and sums", "known_error": "In our tests of r²SCAN, 11 of 136 crystals with a measured structure had an imaginary mode, and in 7 crystals whose lowest mode was at 20i to 73i cm⁻¹, VASP's lay within 9 cm⁻¹ of it."}, "notes": ["Wavevectors q are in the reciprocal axes of the conventional cell. After ≡ comes the shortest equivalent one.", "The values leave out spin–orbit coupling.", "The remaining notes are on the crystal's structure and ground state.", "The gap in r²SCAN is typically 20 to 30% too narrow, by our tests."], "values": {"conductivity_W_per_m_K": null}, "structure": {"cell": {"a": 4.126, "b": 13.342, "c": 10.78}, "sites": [["Sr", "4c", 0, 0.2474, 0.25], ["La", "4a", 0, 0, 0], ["Au", "4c", 0, 0.5282, 0.25], ["S", "4c", 0, 0.9107, 0.25], ["S", "8f", 0, 0.3559, 0.569]], "relaxed_in": "r²SCAN", "starting_structure": "a calculated one from the Open Quantum Materials Database"}, "ground_state": {"method": "r²SCAN", "program": "our DFT code", "energy_above_hull_meV_per_atom": 77, "magnetic_order": "none"}, "notes_on_the_results": {"notes": ["No conductivity was calculated, since the Boltzmann equation needs every phonon to be real.", "There are imaginary modes at 2 of the 6 wavevectors that were calculated. The lowest calculated mode is 26i cm⁻¹ at the zone-boundary point q = (1, 0, 0) ≡ (0, 1, 0). It has 44% of its kinetic energy on Sr, 26% on La, 18% on S and 13% on Au, and moves the atoms mostly along c. Sr moves furthest. So the crystal would distort at 0 K, unless zero-point motion prevents it. Heat can make such a structure stable, which harmonic phonons can't show."]}, "run_times": {"this_property": ["Our DFT code, r²SCAN single point (12 atoms, 96 k-points): 19 s on 4 vCPUs (Intel Xeon).", "Our DFT code, r²SCAN single point, 55 runs: from 9 s (12 atoms, 96 k-points) to 69 s (24 atoms, 48 k-points) on 16 vCPUs, summing to 32 min.", "Our DFT code, r²SCAN DFPT permittivity and Born charges with their ground state (12 atoms, 81 k-points, further k-points of its own for the field's response): 71 s on 16 vCPUs (Intel Xeon).", "phonopy, phonon spectrum and thermal properties from given force constants (12 atoms): 3 s on 4 vCPUs (AMD EPYC).", "phonopy, phonon density of states from given force constants (12 atoms): 2 s on 4 vCPUs (AMD EPYC).", "Together these used 8.9 vCPU-hours."]}}